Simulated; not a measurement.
{"formula": "La7ScAl8O24", "space_group": "Pm-3m", "property": "electric field gradients and quadrupole couplings", "method": {"name": "r²SCAN", "program": "dft", "known_error": "In our tests on 74 crystals, 83 quadrupole couplings of various elements lay typically 10% from the measured ones, and within 25% four times in five, though small ones can be far off."}, "notes": ["The gradients are for atoms at rest. Vzz is the tensor's principal value of largest size. A coupling is the size of eQVzz/h, for the isotope's tabulated quadrupole moment Q (Stone, IAEA, INDC(NDS)-0833, 2021). A site's number counts its element's sites in the structure's order.", "The remaining notes are on the crystal's structure and ground state.", "The gap in r²SCAN is typically 20 to 30% too narrow, by our tests."], "structure": {"cell": {"a": 7.533}, "sites": [["La", "1a", 0, 0, 0], ["La", "3c", 0, 0.5, 0.5], ["La", "3d", 0.5, 0, 0], ["Sc", "1b", 0.5, 0.5, 0.5], ["Al", "8g", 0.2524, 0.2524, 0.2524], ["O", "12i", 0, 0.2511, 0.2511], ["O", "12j", 0.5, 0.2544, 0.2544]], "relaxed_in": "r²SCAN", "starting_structure": "a calculated one from the Materials Project"}, "values": {"sites": {"La1": {"Vzz_1e21_V_per_m2": 0.0}, "La2": {"Vzz_1e21_V_per_m2": -1.84, "asymmetry": 0.0, "isotope": "139La", "quadrupole_coupling_size_MHz": 9.18, "highest_NQR_line_MHz": 1.97}, "La3": {"Vzz_1e21_V_per_m2": -2.68, "asymmetry": 0.0, "isotope": "139La", "quadrupole_coupling_size_MHz": 13.4, "highest_NQR_line_MHz": 2.86}, "Sc": {"Vzz_1e21_V_per_m2": 0.0}, "Al": {"Vzz_1e21_V_per_m2": -0.052, "asymmetry": 0.0, "Vzz_axis": "along ⟨111⟩", "isotope": "27Al", "quadrupole_coupling_size_MHz": 0.183, "highest_NQR_line_MHz": 0.055}, "O1": {"Vzz_1e21_V_per_m2": 1.71, "asymmetry": 0.2, "isotope": "17O", "quadrupole_coupling_size_MHz": 1.06, "highest_NQR_line_MHz": 0.315}, "O2": {"Vzz_1e21_V_per_m2": -1.73, "asymmetry": 0.06, "isotope": "17O", "quadrupole_coupling_size_MHz": 1.07, "highest_NQR_line_MHz": 0.321}}}, "ground_state": {"method": "r²SCAN", "program": "dft", "energy_above_hull_meV_per_atom": 65, "magnetic_order": "none"}, "notes_on_the_results": {"notes": ["Among the atoms of Al, Vzz lies along 4 different directions.", "By Löwdin's projections, Al's p orbital along the axis of Vzz holds 0.47 electrons, and the two across it 0.46 each on average. These counts move charge from anions to cations, so they compare only between sites with like neighbours, and to about 0.03 electron. In our tests an imbalance of under 0.2 electron followed the gradient poorly."]}, "run_times": {"this_property": ["r²SCAN single point with electric field gradients (40 atoms, 5×5×5 k-mesh): 19 s on 4 vCPUs (AMD EPYC).", "r²SCAN single point (40 atoms, 5×5×5 k-mesh): 29 s on 4 vCPUs (AMD EPYC).", "Together these used 3.2 vCPU-minutes."]}}